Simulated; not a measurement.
{"formula": "Ce3WO6Cl3", "space_group": "P6_3/m", "property": "effective masses", "method": {"name": "r²SCAN+U without spin–orbit coupling or phonons, as the bare bands' conductivity masses, averaged over each edge's carriers at 300 K", "program": "The DFT code and BoltzTraP2 26.3.1"}, "notes": ["A carrier's mass is the harmonic mean over directions.", "The distance to the next band is the least at one k-point, among the states within 0.1 eV of the edge.", "A density-of-states mass is that of one band with both spins which would hold as many carriers.", "Spin–orbit coupling on its heavy atoms can change the masses markedly.", "The moments are held in their order, which a real crystal may have lost at 300 K. Another order, even of nearly the same energy, can halve or double a heavy mass.", "Values are capped at 50 mₑ. A heavier mass is only rough, and the interpolation's noise can make it far too light.", "These masses can depend strongly on the U, and with the same U two codes differed by a quarter in one of our tests. Real carriers in such a crystal may hop as small polarons, which are left out.", "Coordinates of k are in the reciprocal axes of the conventional cell.", "The remaining notes are on the crystal's structure and ground state.", "In our tests on UO₂, CeO₂ and CeF₃, the gap in r²SCAN+U was about 1 to 3 eV too narrow (against the measured gaps in Chen and Kaltsoyannis, J. Phys. Chem. C 126, 11426, 2022; Lukens et al., Chemical Science, 2023; and Itoh et al., Journal of Luminescence, 2009).", "r²SCAN+U can choose the wrong magnetic order, or give one to a crystal that really has none."], "caution": "Some of these results are doubtful; see the notes after them.", "values": {"electron_mass_mₑ": 6.1, "electron_masses_by_direction_mₑ": {"in the ab plane": 24, "along c": 2.5}, "electron_density_of_states_mass_mₑ": 6.7, "effective_density_of_conduction_states_at_300_K_per_cm3": 4.3e+20, "conduction_bottom_at": "M", "distance_to_the_next_conduction_band_of_its_spin_eV": 0.0, "distance_to_the_conduction_bottom_of_the_other_spin_eV": 0.04, "hole_mass_mₑ": "over 50", "hole_masses_by_direction_mₑ": {"in the ab plane": "over 50", "along c": "over 50"}, "hole_density_of_states_mass_mₑ": 34, "effective_density_of_valence_states_at_300_K_per_cm3": 4.9e+21, "valence_top_at": "near k = (0.33, 0.33, 0.48)", "distance_to_the_next_valence_band_of_its_spin_eV": 0.0, "distance_to_the_valence_top_of_the_other_spin_eV": 2.26}, "structure": {"cell": {"a": 9.39, "c": 5.413}, "sites": [["Ce", "6h", 0.406, 0.0892, 0.25], ["W", "2c", "1/3", "2/3", 0.25], ["O", "12i", 0.1621, 0.5274, 0.0216], ["Cl", "6h", 0.0478, 0.8055, 0.25]], "relaxed_in": "r²SCAN+U (U = 1 eV on Ce and 3 eV on W)", "starting_structure": "a calculated one from the Materials Project"}, "ground_state": {"method": "r²SCAN+U", "program": "dft", "energy_above_hull_meV_per_atom": 0, "magnetic_order": "ferromagnetic", "kind_of_order_is_decided_in_this_method": false}, "notes_on_the_results": {"notes": ["Holes, whose edge lies at a point near k = (0.33, 0.33, 0.48): 240 mₑ in the ab plane and 360 along c, with a harmonic mean of 270. Their density-of-states mass, that of one band with both spins which would hold as many carriers as all their valleys do, is 33.7 mₑ. At the edge's own wavevector, the next band of its spin lies 0.02 eV lower. Among the states within 0.1 eV of the edge, that vertical distance falls to zero. The other spin's edge lies about 2.26 eV lower.", "HSE06 puts the conduction bottom at Γ, so the electrons' masses may differ from these.", "HSE06 puts the valence top at L, so the holes' masses may differ from these.", "The gap of these bands, 1.51 eV, is well under HSE06's, 2.90, so their edges may be other states than the real ones, or have other shapes.", "The conduction band may be cerium's 4f, which r²SCAN misplaces.", "A check of the slopes at some points suggests that the interpolation makes the holes about 12% too heavy.", "The remaining notes are on the crystal's structure and ground state.", "The magnetic order is undecided, since the lowest states are too close to rank with confidence.", "An order of the f orbitals shifts atoms by up to 0.01 Å, which is averaged out in the structure that is given."], "on_the_method": {"known_error": "We have no test on magnets or on bands as narrow as its electrons' and holes', whose masses depend strongly on the functional and the U, and whose real carriers often hop as small polarons."}}, "run_times": {"this_property": ["r²SCAN+U single point with band energies, 5 runs (26 atoms, 112 k-points, spin-polarised): from 1.8 min (bands at 34 k-points) to 5.1 min (bands at 320 k-points) on 16 vCPUs, summing to 16 min.", "BoltzTraP2, band interpolation and Boltzmann transport (26 atoms, 19 bands, 107 irreducible k-points): 5 s on 4 vCPUs (Intel Xeon).", "Together these used 4.3 vCPU-hours."]}}